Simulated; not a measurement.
{"formula": "Cs2Ce2TiS6", "space_group": "C2/m", "property": "magnetic ground state among collinear orders", "method": {"name": "r²SCAN+rVV10", "program": "dft", "known_error": "On compounds of Ce, Yb and the actinides in our tests, it told rightly whether a magnet has a net moment or is an antiferromagnet in 29 of 41, and gave moments to 30 of 43 that have no magnetic order. Its competing phases and elements may have used any of our builds. Put on one zero, their energies agreed within 0.13 meV per atom in nine of ten, but about one magnetic run in fifty ended in another state."}, "notes": ["The moments are spins alone, and a site's is that within a sphere whose radius is about 0.4 of its atom's shortest bond.", "The polarisation is averaged over about 0.1 eV.", "r²SCAN leaves the 4f electron of trivalent Ce at the Fermi level, which can make an insulator a metal. A partly filled 4f shell has several states in r²SCAN, and a calculation can end in one that is up to 0.1 eV per atom above the lowest.", "r²SCAN+rVV10 can give a metal moments that are too large, or that the real one lacks, and can choose the wrong order.", "The moment on Ce is the spin alone, without the orbital moment, which opposes the spin and is usually larger."], "caution": "Some of these results are doubtful; see the notes after them.", "values": {"magnetic_order": "ferromagnetic", "kind_of_order_is_decided_in_this_method": false, "net_moment_μB_per_formula_unit": 2.0, "magnetisation_T": 0.07, "site_moments_μB": {"Ce": 0.92, "Ti": 0.13}, "spin_polarisation_at_fermi_level_percent": 100, "whole_band_gap_of_the_insulating_spin_eV": 2.02, "list_of_orders": [{"order": "spins opposed in none of the Ti–Ti pairs at 6.89 Å, none of the Ce–Ce pairs at 3.95 Å, none of the Ce–Ti pairs at 3.97 Å and all at 8.40 Å", "energy_meV_per_magnetic_atom": -99}, {"order": "spins opposed in half of the Ti–Ti pairs at 6.89 Å, all of the Ce–Ce pairs at 3.95 Å, none of the Ce–Ti pairs at 3.97 Å and half at 8.40 Å", "energy_meV_per_magnetic_atom": -96}, {"order": "spins opposed in all of the Ti–Ti pairs at 6.89 Å, none of the Ce–Ce pairs at 3.95 Å, all of the Ce–Ti pairs at 3.97 Å and all at 8.40 Å", "energy_meV_per_magnetic_atom": -92}, {"order": "parallel spins (0.3 μB on Ti)", "energy_meV_per_magnetic_atom": 0}]}, "structure": {"cell": {"a": 6.962, "b": 11.886, "c": 8.453, "beta": 106.59}, "sites": [["Cs", "4g", 0, 0.1723, 0], ["Ce", "4h", 0, 0.3333, 0.5], ["Ti", "2c", 0, 0, 0.5], ["S", "4i", 0.2325, 0, 0.3248], ["S", "8j", 0.2115, 0.1488, 0.6773]], "relaxed_in": "r²SCAN+rVV10", "starting_structure": "a calculated one from the Alexandria database"}, "ground_state": {"method": "r²SCAN+rVV10", "program": "dft", "energy_above_hull_meV_per_atom": 96}, "notes_on_the_results": {"notes": ["By their coarse meshes of k-points, the list's energies can be several meV off.", "The magnetic order is undecided, since the lowest states are too close to rank with confidence. One of them has opposed spins and no net moment, and the values are for another.", "This is the lowest state found from 12 collinear starts. The list's distances and energies, per Ce, are from rougher runs with fewer k-points, on the structure relaxed from parallel spins. With the two compared states relaxed and with the full k-points, the best other state lies 0.2 meV per Ce higher. The list leaves out further states, from −92 up.", "Started afresh as the opposed orders were, parallel spins lie at −99 meV per Ce too, with another filling of the orbitals. So the differences from parallel spins in the list aren't couplings of the spins, and the order is in doubt.", "It is a half-metal, with its gap in the minority spin."]}}